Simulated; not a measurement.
{"formula": "Co2HfSn", "space_group": "Fm-3m", "property": "Raman spectrum", "method": {"name": "harmonic modes at Γ, from force constants by displacements in r²SCAN", "program": "The DFT code, with our own scripts for the modes and their symmetries", "known_error": "In our tests on 8 metals, half of 23 measured Raman lines were met within 2.1%, but three were 13 to 15% off."}, "notes": ["The lines' areas aren't calculated.", "Scattering by magnons is left out.", "The k-points can move a metal's low modes far: in our tests a denser mesh raised one by half in one metal, and made a large imaginary one real in another.", "The values leave out spin–orbit coupling.", "The remaining notes are on the crystal's structure and ground state.", "r²SCAN can give a metal moments that are too large, or that the real one lacks, and can choose the wrong order."], "caution": "Some of these results are doubtful; see the notes after them.", "values": {"lines_allowed_by_symmetry": 1, "strongest_line_cm-1": 202, "strongest_line_percent_of_area": null, "strongest_line_efficiency_1e-9_per_cm_per_sr": null, "total_efficiency_1e-9_per_cm_per_sr": null, "lines": [{"frequency_cm-1": 202, "symmetry": "T2g", "kinetic_energy_and_motion": "Co 100%"}], "optical_modes_by_where_symmetry_allows_them": {"Raman": "T2g", "infrared": "2T1u"}}, "structure": {"cell": {"a": 6.221}, "sites": [["Co", "8c", 0.25, 0.25, 0.25], ["Hf", "4a", 0, 0, 0], ["Sn", "4b", 0.5, 0.5, 0.5]], "relaxed_in": "r²SCAN", "starting_structure": "a measured one from the Crystallography Open Database"}, "ground_state": {"method": "r²SCAN", "program": "dft", "energy_above_hull_meV_per_atom": 0, "magnetic_order": "ferromagnetic"}, "notes_on_the_results": {"notes": ["In r²SCAN the crystal has no gap, so any laser would be in resonance.", "A separate calculation of its harmonic spectrum, by frozen waves, found no imaginary mode at its own wavevectors."]}, "run_times": {"this_property": ["r²SCAN finite-difference Γ-point phonons with their ground state (4 atoms, 15×15×15 k-mesh, spin-polarised): 95 s on 16 vCPUs (Intel Xeon)."]}}